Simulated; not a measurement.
{"formula": "NpN", "space_group": "Fm-3m", "property": "orbital make-up of the electronic states", "method": {"name": "r²SCAN, with Löwdin's projections of the states", "program": "our DFT code", "known_error": "In our tests on 61 crystals, our DFT code and VASP agreed within 0.05 eV on a centre and 1 point on a share nine times in ten, but another choice of orbitals often changes a share by 10 to 60% of itself, and typically moves a centre by 0.1 eV, or by 0.3 for an early metal's d and 0.7 for a metal's p."}, "notes": ["Our DFT code projects the states on free atoms' orbitals, made orthogonal by Löwdin's method, and our own script averages over energy, so counts and shares are approximate.", "A shell's centre is the mean energy of the middle 80% of its filled states, over all its element's atoms, and its marks are the means around their 10% and 90% points. Its count includes its share of the bonds, so a formally empty shell has one too.", "What a shell has below the lowest energy that is counted, as in the 2s bands of N, O and F, is left out, so its count can be short.", "Energies are from the Fermi level, and states are counted down to −12 eV. A shell may have gaps between its marks, so its centre is a mean and needn't be a level. Weight in a distant band can pull a mark far out, and the centre too.", "In reality the 5f states of Np are much changed by spin–orbit coupling and by correlation, which are left out, so their figures are only a rough guide.", "Densities of states are of both spins, and are converged to about 5%, except beside narrow peaks and in dips. Those at the Fermi level are averaged over about 0.1 eV, so beside a steep edge they take in its tail.", "The rest of the states lies in shells that aren't named, such as most elements' outer s, or in no orbital, as between the atoms. Most metals' empty p shells aren't projected on, so their neighbours' counts and shares take in part of that weight.", "The d shell of Np is wide enough to take in part of the neighbours' states, so its weight in the filled states and at the Fermi level can be too high.", "The remaining notes are on the crystal's structure and ground state.", "A partly filled 5f shell has several states in r²SCAN, and a calculation can end in one that is up to 0.1 eV per atom above the lowest, with another gap and another ranking of the magnetic orders. In our tests, r²SCAN's volumes for metals with moments on uranium, plutonium or americium ran from 6% too small to 15% too large.", "The ground state's moments on neptunium are the spins alone, without the orbital moments that spin–orbit coupling brings. The real moments on neptunium, and their order, may be quite different, and in many such metals they vanish.", "Spin–orbit coupling, which is left out, splits the 5f bands of neptunium, and DFT can miss strong correlation in them, so the real states at the Fermi level may be quite different.", "r²SCAN can give a metal moments that are too large, or that the real one lacks, and can choose the wrong order."], "caution": "The crystal's structure or ground state is in some doubt; see the notes after the results.", "values": {"filled_shells": {"Np 6d": {"electrons_per_atom": 1.7, "centre_eV": -3.05, "lower_mark_eV": -4.9, "upper_mark_eV": -0.7}, "Np 5f": {"electrons_per_atom": 3.9, "centre_eV": -0.9, "lower_mark_eV": -2.8, "upper_mark_eV": -0.2}, "N 2p": {"electrons_per_atom": 3.8, "centre_eV": -3.49, "lower_mark_eV": -4.8, "upper_mark_eV": -2.3}}, "states_at_the_fermi_level_per_eV_per_atom": 0.61, "mean_states_per_eV_per_atom_in_ranges_from_the_fermi_level": {"−1.5 to 0 eV": 1.28, "−0.3 to 0 eV": 1.03, "0 to 0.3 eV": 0.39, "0 to 1.5 eV": 1.09}, "shares_at_the_fermi_level_percent": {"Np 5f": 74, "Np 6d": 21, "N 2p": 4, "the rest": 1}, "states_at_the_fermi_level_per_eV_per_atom_of_its_element": {"Np 6d": 0.26, "Np 5f": 0.9, "N 2p": 0.043}}, "structure": {"cell": {"a": 4.988}, "sites": [["Np", "4a", 0, 0, 0], ["N", "4b", 0.5, 0.5, 0.5]], "relaxed_in": "r²SCAN", "starting_structure": "a calculated one from the Materials Project"}, "ground_state": {"method": "r²SCAN", "program": "our DFT code", "energy_above_hull_meV_per_atom": null, "magnetic_order": "ferromagnetic"}, "notes_on_the_results": {"notes": ["Within 1.5 eV of the Fermi level the density of states, per eV and atom and averaged over about 0.1 eV, is highest (2.34) at the upper end of that range. Within 1.5 eV of the Fermi level it is lowest (0.32) at the lower end of that range.", "The remaining notes are on the crystal's structure and ground state.", "An order of the f orbitals strains the crystal by up to 1.6%, which is averaged out in the structure that is given.", "The f electrons can settle in several states here, and a plain start needn't reach the lowest. So after a first relaxation and search of the magnetic orders, our DFT code searched for it, on coarse settings and with no symmetry imposed. The r²SCAN structure and order were then found again, starting from that search's orbitals, which may have less symmetry than the structure that is given. A lower state may still exist, as in a larger cell. The crystal isn't compared with competing phases, since their orbitals weren't searched in that way. The ground state wasn't run with spin–orbit coupling, since such a run can't be started from chosen orbitals here."]}, "run_times": {"this_property": ["Our DFT code, r²SCAN single point with density of states (2 atoms, 12×12×12 k-mesh, 23×23×23 k-mesh for the density of states, spin-polarised): 4.8 min on 4 vCPUs (Intel Xeon)."]}}